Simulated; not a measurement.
{"formula": "AgCu7F12", "space_group": "R-3", "property": "plasma frequency and Fermi velocity", "method": {"name": "r²SCAN+U (U = 3 eV on Cu)", "program": "The DFT code and BoltzTraP2 26.3.1", "known_error": "In our tests on 28 metals, its plasma frequencies missed the measured ones by 13% in the median and were mostly too high, most of all in the magnets Fe and FeSn, at 1.7 and 2.6 times the measured."}, "notes": ["BoltzTraP2 interpolated the bands from 1276 irreducible k-points. The sums over the Fermi surface are at 300 K, without spin–orbit coupling. The plasma frequency is Drude's, unscreened. All electrons are taken to have one mean free path λ, which isn't calculated. Correlations that make electrons heavier are left out.", "These figures depend on the U, and this method can leave a real Mott insulator metallic.", "These are the figures of the magnetic order that is given, and can change much with that order.", "The remaining notes are on the crystal's structure and ground state.", "r²SCAN+U can choose the wrong magnetic order, or give one to a crystal that really has none.", "With a U, an order of the d orbitals can distort a crystal far more than it really does."], "caution": "The crystal's structure or ground state is in some doubt; see the notes after the results.", "values": {"plasma_frequency_eV": 0.66, "rms_fermi_velocity_1e5_m_per_s": 0.56, "resistivity_times_mean_free_path_1e-16_ohm_m2": 69.8, "lowest_plasma_frequency_eV": 0.4, "highest_plasma_frequency_eV": 0.75, "resistivity_times_mean_free_path_along_best_axis_1e-16_ohm_m2": 55.3, "resistivity_times_mean_free_path_along_worst_axis_1e-16_ohm_m2": 147, "spin_polarisation_of_current_percent": -100}, "structure": {"cell": {"a": 11.089, "c": 6.565}, "sites": [["Ag", "3a", 0, 0, 0], ["Cu", "3b", 0, 0, 0.5], ["Cu", "9d", 0.5, 0, 0.5], ["Cu", "9e", 0.5, 0, 0], ["F", "18f", 0.0265, 0.1941, 0.6499], ["F", "18f", 0.0298, 0.2357, 0.1122]], "relaxed_in": "r²SCAN+U (U = 3 eV on Cu)", "starting_structure": "a calculated one from the Alexandria database"}, "ground_state": {"method": "r²SCAN+U", "program": "dft", "energy_above_hull_meV_per_atom": 95, "magnetic_order": "ferromagnetic"}, "notes_on_the_results": {"notes": ["The plasma frequency is 0.75 eV in the ab plane and 0.40 along c, with a root mean square of 0.66.", "The resistivity times λ is 55.3 × 10⁻¹⁶ Ω m² in the ab plane and 147 along c, with a harmonic mean of 69.8.", "The mean plasma frequency is 0.00 eV for the majority spin and 0.66 eV for the minority spin, which add in squares. In these sums the two spins have 0.00 and 0.61 states per eV and atom. With one relaxation time, the current's spin polarisation is 100%, in favour of the minority spin.", "The remaining notes are on the crystal's structure and ground state.", "The crystal's relaxation began in space group Im-3 with 20 atoms in the primitive cell, and didn't keep that symmetry.", "The lowest calculated mixture of competing phases rests on the fitted energy of Cu, with which that metal's compounds are usually off by 0.1 eV for each of its atoms, and seldom by over 0.3. Alloys and other metal-rich compounds of Cu are left out in r²SCAN+U, and one of them might lower the mixture.", "The ground state's Fermi level lies about 0.3 eV above a gap of about 0.5 eV, with 2 electrons between them for every 20 atoms.", "The crystal comes out as a metal with its U, which suits insulators: a U favours moments, and an order of charges or orbitals that would open a gap can be missed."]}, "run_times": {"this_property": ["r²SCAN+U single point with band energies, 9 runs (20 atoms, 448 k-points, spin-polarised): from 89 s (bands at 172 k-points) to 2.5 min (bands at 319 k-points) on 16 vCPUs (AMD EPYC), summing to 18 min.", "BoltzTraP2, band interpolation and Boltzmann transport, 3 runs (20 atoms, 6 bands): from 4 s (172 irreducible k-points) to 6 s (1,276 irreducible k-points) on 4 vCPUs (AMD EPYC), summing to 14 s.", "Together these used 4.7 vCPU-hours."]}}